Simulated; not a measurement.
{"formula": "KPb2Cl5", "space_group": "P2_1/c", "property": "the elastic constants, and the bulk, shear and Young's moduli", "method": {"name": "small strains, starting from the crystal as relaxed in optB86b-vdW", "program": "VASP 6.6.1", "run_in": "optB86b-vdW", "as_run": ["VASP strained the relaxed crystal, in optB86b-vdW."], "in_general": "The cell is strained slightly along each independent direction, its atoms are relaxed, and the elastic constants are read from the stresses, in the ground state's own method and magnetic order. The moduli are Hill's means for a dense polycrystal at 0 K. They say how a perfect crystal gives at first, and nothing of when it yields or breaks. Our DFT code, VASP or ABINIT gives the forces and stresses, and our own scripts fit the constants to them. Outside our DFT code they also relax the atoms, and they correct VASP's stress for its cutoff."}, "notes": ["VASP strained the relaxed crystal, in optB86b-vdW."], "structure": {"cell": {"a": 8.827, "b": 7.892, "c": 12.455, "beta": 90.03}, "sites": [["K", "4e", 0.0086, 0.0519, 0.3301], ["Pb", "4e", 0.2452, 0.5689, 0.4933], ["Pb", "4e", 0.5057, 0.0152, 0.3244], ["Cl", "4e", 0.0419, 0.1796, 0.0846], ["Cl", "4e", 0.2636, 0.6888, 0.7216], ["Cl", "4e", 0.2711, 0.1572, 0.8113], ["Cl", "4e", 0.2749, 0.5391, 0.9986], ["Cl", "4e", 0.4577, 0.1673, 0.0981]], "relaxed_in": "optB86b-vdW", "starting_structure": "a measured one from the Crystallography Open Database"}, "values": {"bulk_modulus_in_GPa": 27, "shear_modulus_in_GPa": 13, "Young's_modulus_in_GPa": 33}, "notes_on_the_results": {"notes": ["Elastic constants in GPa (atoms relaxed under strains of about 1%, x along a and y in the plane of a and b): C₁₁ = 46.1, C₁₂ = 22.5, C₁₃ = 22.6, C₂₂ = 39.9, C₂₃ = 16.9, C₃₃ = 38.9, C₄₄ = 13.0, C₅₅ = 13.1, C₆₆ = 16.8, C₁₅ = 0.8, C₂₅ = −0.1, C₃₅ = 0.0, C₄₆ = 0.1.", "A polycrystal, by Hill's mean: bulk modulus 27.4 GPa, shear modulus 12.5 GPa, Young's modulus 32.6 GPa, Poisson's ratio 0.30."]}, "run_times": {"this_calculation": ["The learned potential PET-OMat, finite-difference Hessian to precondition DFT's relaxation, 9 runs (32 atoms): 16 to 22 s each on 4 vCPUs (AMD EPYC), summing to 2.8 min.", "VASP, optB86b-vdW relaxation in a fixed cell for the elastic constants, 9 runs (32 atoms, 24 k-points): from 8.4 min (2 steps) to 35 min (3 steps) on 32 vCPUs, summing to 2.2 h.", "Together these used 71 vCPU-hours."]}}